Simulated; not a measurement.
{"formula": "CoGe", "space_group": "P2_13", "property": "orbital make-up of the electronic states", "method": {"name": "r²SCAN, with Löwdin's projections of the states", "program": "our DFT code", "known_error": "In our tests on 61 crystals, our DFT code and VASP agreed within 0.05 eV on a centre and 1 point on a share nine times in ten, but another choice of orbitals often changes a share by 10 to 60% of itself, and typically moves a centre by 0.1 eV, or by 0.3 for an early metal's d and 0.7 for a metal's p."}, "notes": ["Our DFT code projects the states on free atoms' orbitals, made orthogonal by Löwdin's method, and our own script averages over energy, so counts and shares are approximate.", "A shell's centre is the mean energy of the middle 80% of its filled states, over all its element's atoms, and its marks are the means around their 10% and 90% points. Its count includes its share of the bonds, so a formally empty shell has one too.", "Energies are from the Fermi level, and states are counted down to −12 eV, or −17 for Ge 4s and Ge 4p. A shell may have gaps between its marks, so its centre is a mean and needn't be a level. Weight in a distant band can pull a mark far out, and the centre too.", "Densities of states are of both spins, and are converged to about 5%, except beside narrow peaks and in dips. Those at the Fermi level are averaged over about 0.1 eV, so beside a steep edge they take in its tail.", "The rest of the states lies in shells that aren't named, such as most elements' outer s, or in no orbital, as between the atoms. Most metals' empty p shells aren't projected on, so their neighbours' counts and shares take in part of that weight.", "The remaining notes are on the crystal's structure and ground state.", "A real form can lie above another if it is made at high pressure or temperature. DFT can also misrank two forms, as r²SCAN puts rutile above anatase, and hcp Co above bcc.", "r²SCAN puts the magnetic metals Cr, Fe and Co too low in energy beside many of their compounds, so one that has been made can seem unstable, most of all where that element is among its competing phases."], "caution": "The crystal's structure or ground state is in some doubt; see the notes after the results.", "values": {"filled_shells": {"Co 3d": {"electrons_per_atom": 8.0, "centre_eV": -2.05, "lower_mark_eV": -4.2, "upper_mark_eV": -0.7}, "Ge 4s": {"electrons_per_atom": 1.4, "centre_eV": -9.71, "lower_mark_eV": -12.9, "upper_mark_eV": -4.3}, "Ge 4p": {"electrons_per_atom": 2.8, "centre_eV": -5.05, "lower_mark_eV": -10.1, "upper_mark_eV": -2.1}}, "states_at_the_fermi_level_per_eV_per_atom": 0.25, "mean_states_per_eV_per_atom_in_ranges_from_the_fermi_level": {"−1.5 to 0 eV": 1.08, "−0.3 to 0 eV": 0.43, "0 to 0.3 eV": 0.29, "0 to 1.5 eV": 0.44}, "shares_at_the_fermi_level_percent": {"Co 3d": 86, "Ge 4p": 9, "Ge 4s": 3, "the rest": 2}, "states_at_the_fermi_level_per_eV_per_atom_of_its_element": {"Co 3d": 0.43, "Ge 4s": 0.013, "Ge 4p": 0.048}}, "structure": {"cell": {"a": 4.587}, "sites": [["Co", "4a", 0.1138, 0.1138, 0.1138], ["Ge", "4a", 0.4103, 0.4103, 0.4103]], "relaxed_in": "r²SCAN", "starting_structure": "a calculated one from the Materials Project"}, "ground_state": {"method": "r²SCAN", "program": "our DFT code", "energy_above_hull_meV_per_atom": 84, "magnetic_order": "antiferromagnetic", "kind_of_order_is_decided_in_this_method": false}, "notes_on_the_results": {"notes": ["Within 1.5 eV of the Fermi level the density of states, per eV and atom and averaged over about 0.1 eV, is highest (1.71) at −1.45 eV. Within 1.5 eV of the Fermi level it is lowest (0.24) at +0.05 eV.", "The remaining notes are on the crystal's structure and ground state.", "The crystal lies 84 meV per atom above another structure of this formula, one built by analogy with a form of NiGe, in space group Pnma.", "The magnetic order is undecided, since the lowest states are too close to rank with confidence. DFT often gives a metal weak moments that the real one lacks, so this one's may not be real.", "In its magnetic order, a distortion strains the crystal by up to 0.5% and shifts atoms by up to 0.02 Å, which is averaged out in the structure that is given."]}, "run_times": {"this_property": ["Our DFT code, r²SCAN single point with density of states (16 atoms, 7×7×7 k-mesh, 13×13×13 k-mesh for the density of states, spin-polarised): 3.1 min on 16 vCPUs (Intel Xeon)."]}}